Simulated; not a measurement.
{"formula": "C23H14N2", "space_group": "P2_1", "property": "electric field gradients and quadrupole couplings", "method": {"name": "r²SCAN+rVV10", "program": "dft", "known_error": "In our tests on 74 crystals, 83 quadrupole couplings of various elements lay typically 10% from the measured ones, and within 25% four times in five, though small ones can be far off."}, "notes": ["The gradients are for atoms at rest. Vzz is the tensor's principal value of largest size. A coupling is the size of eQVzz/h, for the isotope's tabulated quadrupole moment Q (Stone, IAEA, INDC(NDS)-0833, 2021). A site's number counts its element's sites in the structure's order.", "Our tests had no ²H, and no ¹⁴N in a molecule. Where water or a CH₃, NH₃ or NH₄ group turns, a measured coupling is an average, and can be far smaller."], "caution": "Some of these results are doubtful; see the notes after them.", "structure": {"cell": {"a": 12.999, "b": 3.752, "c": 15.272, "beta": 103.95}, "sites": [["C", "2a", 0.0009, 0, 0.3647], ["C", "2a", 0.0046, 0.9444, 0.2742], ["C", "2a", 0.0844, 0.9145, 0.4379], ["C", "2a", 0.0947, 0.794, 0.2573], ["C", "2a", 0.0994, 0.7057, 0.0898], ["C", "2a", 0.1388, 0.6866, 0.1829], ["C", "2a", 0.1625, 0.5881, 0.0343], ["C", "2a", 0.1757, 0.7589, 0.4217], ["C", "2a", 0.2426, 0.5432, 0.22], ["C", "2a", 0.2407, 0.9098, 0.7622], ["C", "2a", 0.2638, 0.4489, 0.0705], ["C", "2a", 0.2616, 0.5606, 0.3163], ["C", "2a", 0.277, 0.6215, 0.4678], ["C", "2a", 0.2787, 0.9239, 0.8542], ["C", "2a", 0.3043, 0.4249, 0.1628], ["C", "2a", 0.3013, 0.7518, 0.7071], ["C", "2a", 0.3192, 0.6109, 0.5644], ["C", "2a", 0.3284, 0.4998, 0.4014], ["C", "2a", 0.3787, 0.78, 0.8957], ["C", "2a", 0.4025, 0.606, 0.7493], ["C", "2a", 0.421, 0.4583, 0.601], ["C", "2a", 0.439, 0.6215, 0.844], ["C", "2a", 0.4614, 0.4537, 0.6921], ["H", "2a", 0.0212, 0.8136, 0.061], ["H", "2a", 0.0618, 0.5198, 0.7804], ["H", "2a", 0.0706, 0.6141, 0.6222], ["H", "2a", 0.0798, 0.9701, 0.5063], ["H", "2a", 0.1336, 0.607, 0.9616], ["H", "2a", 0.1649, 1.0257, 0.7292], ["H", "2a", 0.232, 0.0514, 0.8953], ["H", "2a", 0.3112, 0.3574, 0.0255], ["H", "2a", 0.3826, 0.3174, 0.1904], ["H", "2a", 0.4053, 0.3753, 0.4135], ["H", "2a", 0.4079, 0.7942, 0.9684], ["H", "2a", 0.4654, 0.3424, 0.5565], ["H", "2a", 0.4615, 0.8358, 0.279], ["H", "2a", 0.5152, 0.5023, 0.8753], ["N", "2a", 0.1722, 0.7111, 0.3321], ["N", "2a", 0.2611, 0.7495, 0.6166]], "relaxed_in": "r²SCAN+rVV10", "starting_structure": "a measured one from the Crystallography Open Database"}, "values": {"sites": {"C1": {"Vzz_1e21_V_per_m2": 2.84, "asymmetry": 0.22}, "C2": {"Vzz_1e21_V_per_m2": 2.25, "asymmetry": 0.1}, "C3": {"Vzz_1e21_V_per_m2": 2.79, "asymmetry": 0.32}, "C4": {"Vzz_1e21_V_per_m2": -2.46, "asymmetry": 0.04}, "C5": {"Vzz_1e21_V_per_m2": 2.82, "asymmetry": 0.14}, "C6": {"Vzz_1e21_V_per_m2": 1.68, "asymmetry": 0.92}, "C7": {"Vzz_1e21_V_per_m2": 2.34, "asymmetry": 0.22}, "C8": {"Vzz_1e21_V_per_m2": -2.52, "asymmetry": 0.19}, "C9": {"Vzz_1e21_V_per_m2": 2.2, "asymmetry": 0.63}, "C10": {"Vzz_1e21_V_per_m2": 2.76, "asymmetry": 0.27}, "C11": {"Vzz_1e21_V_per_m2": 2.87, "asymmetry": 0.15}, "C12": {"Vzz_1e21_V_per_m2": 1.77, "asymmetry": 0.9}, "C13": {"Vzz_1e21_V_per_m2": -0.81, "asymmetry": 0.79}, "C14": {"Vzz_1e21_V_per_m2": 2.93, "asymmetry": 0.23}, "C15": {"Vzz_1e21_V_per_m2": 2.55, "asymmetry": 0.17}, "C16": {"Vzz_1e21_V_per_m2": 2.68, "asymmetry": 0.68}, "C17": {"Vzz_1e21_V_per_m2": 2.92, "asymmetry": 0.3}, "C18": {"Vzz_1e21_V_per_m2": 1.94, "asymmetry": 0.31}, "C19": {"Vzz_1e21_V_per_m2": 2.56, "asymmetry": 0.26}, "C20": {"Vzz_1e21_V_per_m2": 2.58, "asymmetry": 0.01}, "C21": {"Vzz_1e21_V_per_m2": 2.5, "asymmetry": 0.36}, "C22": {"Vzz_1e21_V_per_m2": 2.67, "asymmetry": 0.35}, "C23": {"Vzz_1e21_V_per_m2": 3.39, "asymmetry": 0.27}, "H1": {"Vzz_1e21_V_per_m2": 2.89, "asymmetry": 0.06, "isotope": "2H", "quadrupole_coupling_size_MHz": 0.2, "highest_NQR_line_MHz": 0.153}, "H2": {"Vzz_1e21_V_per_m2": 2.91, "asymmetry": 0.06, "isotope": "2H", "quadrupole_coupling_size_MHz": 0.201, "highest_NQR_line_MHz": 0.154}, "H3": {"Vzz_1e21_V_per_m2": 2.75, "asymmetry": 0.08, "isotope": "2H", "quadrupole_coupling_size_MHz": 0.19, "highest_NQR_line_MHz": 0.146}, "H4": {"Vzz_1e21_V_per_m2": 2.9, "asymmetry": 0.04, "isotope": "2H", "quadrupole_coupling_size_MHz": 0.201, "highest_NQR_line_MHz": 0.152}, "H5": {"Vzz_1e21_V_per_m2": 2.92, "asymmetry": 0.07, "isotope": "2H", "quadrupole_coupling_size_MHz": 0.202, "highest_NQR_line_MHz": 0.154}, "H6": {"Vzz_1e21_V_per_m2": 2.86, "asymmetry": 0.05, "isotope": "2H", "quadrupole_coupling_size_MHz": 0.198, "highest_NQR_line_MHz": 0.151}, "H7": {"Vzz_1e21_V_per_m2": 2.89, "asymmetry": 0.06, "isotope": "2H", "quadrupole_coupling_size_MHz": 0.2, "highest_NQR_line_MHz": 0.153}, "H8": {"Vzz_1e21_V_per_m2": 2.9, "asymmetry": 0.06, "isotope": "2H", "quadrupole_coupling_size_MHz": 0.2, "highest_NQR_line_MHz": 0.153}, "H9": {"Vzz_1e21_V_per_m2": 2.93, "asymmetry": 0.07, "isotope": "2H", "quadrupole_coupling_size_MHz": 0.202, "highest_NQR_line_MHz": 0.155}, "H10": {"Vzz_1e21_V_per_m2": 2.98, "asymmetry": 0.07, "isotope": "2H", "quadrupole_coupling_size_MHz": 0.206, "highest_NQR_line_MHz": 0.158}, "H11": {"Vzz_1e21_V_per_m2": 2.91, "asymmetry": 0.06, "isotope": "2H", "quadrupole_coupling_size_MHz": 0.201, "highest_NQR_line_MHz": 0.154}, "H12": {"Vzz_1e21_V_per_m2": 2.91, "asymmetry": 0.07, "isotope": "2H", "quadrupole_coupling_size_MHz": 0.201, "highest_NQR_line_MHz": 0.155}, "H13": {"Vzz_1e21_V_per_m2": 2.83, "asymmetry": 0.05, "isotope": "2H", "quadrupole_coupling_size_MHz": 0.196, "highest_NQR_line_MHz": 0.149}, "H14": {"Vzz_1e21_V_per_m2": 2.86, "asymmetry": 0.07, "isotope": "2H", "quadrupole_coupling_size_MHz": 0.198, "highest_NQR_line_MHz": 0.152}, "N1": {"Vzz_1e21_V_per_m2": -3.38, "asymmetry": 0.24, "Vzz_axis": "at 89° to its shortest bond (to C)", "isotope": "14N", "quadrupole_coupling_size_MHz": 1.67, "highest_NQR_line_MHz": 1.35}, "N2": {"Vzz_1e21_V_per_m2": -8.91, "asymmetry": 0.08, "Vzz_axis": "at 58° to its shortest bond (to C)", "isotope": "14N", "quadrupole_coupling_size_MHz": 4.4, "highest_NQR_line_MHz": 3.39}}}, "ground_state": {"method": "r²SCAN+rVV10", "program": "dft", "energy_above_hull_meV_per_atom": 184, "magnetic_order": "none"}, "notes_on_the_results": {"notes": ["By Löwdin's projections, N1's p orbital along the axis of Vzz holds 1.43 electrons, and the two across it 1.20 each on average; N2's p orbital along the axis of Vzz holds 1.61 electrons, and the two across it 1.16 each on average. These counts move charge from anions to cations, so they compare only between sites with like neighbours, and to about 0.03 electron. In our tests such counts followed large changes of a gradient, but not always those of about 10%.", "Where the asymmetry is near 1, Vzz's sign and axis say little.", "The remaining notes are on the crystal's structure and ground state.", "Its volume ends 6% smaller than in the measured structure from which it began. The calculation leaves out thermal and zero-point expansion.", "In our tests on crystals of molecules, so narrow a gap in r²SCAN+rVV10 was typically 25 to 40% narrower than HSE06's, which may itself be too narrow."]}, "run_times": {"this_property": ["r²SCAN+rVV10 single point with electric field gradients (78 atoms, 60 k-points): 45 s on 16 vCPUs (AMD EPYC).", "r²SCAN+rVV10 single point (78 atoms, 60 k-points): 89 s on 16 vCPUs (AMD EPYC).", "Together these used 36 vCPU-minutes."]}}